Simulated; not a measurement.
{"formula": "Ag2In2Ga", "space_group": "C2/m", "property": "optical response and colour of a metal", "method": {"name": "r²SCAN", "program": "dft", "known_error": "In our tests on 21 metals, its reflectance near 633 nm missed the measured one by 4 percentage points in the median, but by 19 to 28 in copper, TiN and AuAl₂, and in an earlier test by 38 in VN."}, "notes": ["The spectrum is that of independent particles, without local fields or spin–orbit coupling. The free electrons' damping isn't calculated, but taken as 0.1 eV. The transitions between bands are smeared by 0.1 eV, and their lifetimes, which would smooth peaks and dips, are left out.", "A reflectance is a flat surface's at normal incidence, and the colour is that of its mirror reflection in daylight. They and ε are means over polarisations. The film is free-standing and has that mean ε, and the sunlight is AM1.5G. The sphere is far smaller than the wavelength, and a value for a range is a mean over photon energy.", "r²SCAN puts the filled d bands of Ag too high, so any transitions from them begin too low, in a true metal by some tenths of an eV.", "The lowest plasmon is taken as the first energy at which ε₁ rises through zero with an ε₂ under 2, or under 5 if that zero is sharp. The strongest peak of energy loss can lie far higher. Over 8 eV ε₁ often grazes zero, so the plasmon can be many eV wide, and another zero could have counted. Its energy hasn't been tested against measurement."], "structure": {"cell": {"a": 9.044, "b": 5.504, "c": 4.491, "beta": 107.59}, "sites": [["Ag", "4g", 0, 0.2543, 0], ["In", "4i", 0.3086, 0, 0.3441], ["Ga", "2c", 0, 0, 0.5]], "relaxed_in": "r²SCAN", "starting_structure": "a calculated one from the Alexandria database"}, "values": {"unscreened_plasma_energy_of_free_electrons_eV": 7.32, "least_unscreened_plasma_energy_over_polarisations_eV": 6.99, "polarisation_of_plasmon_and_onset": "in the direction in which the crystal conducts best", "lowest_plasmon_eV": 10.63, "interband_onset_eV": null, "reflectance_percent": {"450 nm": 80, "550 nm": 81, "633 nm": 80, "650 nm": 80}, "permittivity_at_633_nm": {"ε1": -26, "ε2": 21}, "interband_ε2": {"0.5 eV": 79, "0.75 eV": 71, "1 eV": 56, "1.25 eV": 48, "1.5 eV": 34, "2 eV": 20, "3 eV": 6.9, "5 eV": 2.4}, "plasmonic_quality_−ε1/ε2_at_633_nm": 1.2, "colour_CIELAB": {"L*": 92, "a*": -1, "b*": 0, "C*": 1}, "sunlight_absorbed_by_an_opaque_piece_percent": 19, "daylight_through_a_10_nm_film_percent": 17, "width_of_hyperbolic_range_eV": 0.0, "absorption_of_a_small_sphere_in_water_um2_per_um3": {"400 to 700 nm": 8.7, "700 to 1350 nm": 2.2}, "mean_interband_ε2_from_800_to_2500_nm": 57}, "ground_state": {"method": "r²SCAN", "program": "dft", "energy_above_hull_meV_per_atom": 103, "magnetic_order": "none"}, "notes_on_the_results": {"notes": ["The free electrons' plasma energy is 7.32 eV (7.8 at 11° from a, 7.2 at 29° from c and 7.0 along b). The plasmon is given for light polarised in the direction in which the crystal conducts best. With the transitions between bands, the lowest plasmon lies at 10.63 eV, where that polarisation's ε₁ rises through zero and ε₂, with the free electrons' part, is 0.91.", "For light polarised in the direction in which the crystal conducts best, the ε₂ of the transitions between bands is already over 1 at 0.3 eV, the lowest energy that is looked at, so no onset is given. A clear window, in which it stays under 1 just above the plasmon, is looked for only where the plasmon lies under 5 eV.", "At 633 nm, by axis, ε is −33 + 18i at 6° from a, −28 + 19i along b and −18 + 27i nearly perpendicular to the ab plane. Depending on the polarisation, the reflectance runs from 72 to 85%, a contrast of 13 points.", "The absorption of a small sphere of it in water has no strong, clear peak between 0.5 and 5 eV, but rises to 227 μm² per μm³ by 5 eV. The sphere's plasmon needs ε₁ near −3.5 and a small ε₂."]}, "run_times": {"this_property": ["r²SCAN single point with independent-particle optics (5 atoms, 512 k-points, 71 bands, k·p interpolation between the k-points): 86 s on 4 vCPUs (Intel Xeon)."]}}